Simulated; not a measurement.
{"formula": "La2ScZrSb4", "space_group": "P2/m", "property": "electric field gradients and quadrupole couplings", "method": {"name": "r²SCAN+rVV10", "program": "dft", "known_error": "In our tests on 74 crystals, 83 quadrupole couplings of various elements lay typically 10% from the measured ones, and within 25% four times in five, though small ones can be far off."}, "notes": ["The gradients are for atoms at rest. Vzz is the tensor's principal value of largest size. A coupling is the size of eQVzz/h, for the isotope's tabulated quadrupole moment Q (Stone, IAEA, INDC(NDS)-0833, 2021). A site's number counts its element's sites in the structure's order.", "Spin–orbit coupling is left out, which can move the gradients at and beside Sb. In our tests it moved some heavy elements' by next to nothing, and Bi's in Bi₂Se₃ by over half."], "caution": "Some of these results are doubtful; see the notes after them.", "values": {"sites": {"La1": {"Vzz_1e21_V_per_m2": 1.51, "asymmetry": 0.1, "isotope": "139La", "quadrupole_coupling_size_MHz": 7.54, "highest_NQR_line_MHz": 1.61}, "La2": {"Vzz_1e21_V_per_m2": 1.77, "asymmetry": 0.2, "isotope": "139La", "quadrupole_coupling_size_MHz": 8.8, "highest_NQR_line_MHz": 1.88}, "Sc": {"Vzz_1e21_V_per_m2": 0.56, "asymmetry": 0.83, "isotope": "45Sc", "quadrupole_coupling_size_MHz": 2.99, "highest_NQR_line_MHz": 0.594}, "Zr": {"Vzz_1e21_V_per_m2": 1.39, "asymmetry": 0.49, "isotope": "91Zr", "quadrupole_coupling_size_MHz": 5.91, "highest_NQR_line_MHz": 1.7}, "Sb1": {"Vzz_1e21_V_per_m2": 0.5, "asymmetry": 0.43, "Vzz_axis": "along its bonds to La and Zr", "isotope": "121Sb", "quadrupole_coupling_size_MHz": 6.58, "highest_NQR_line_MHz": 1.91}, "Sb2": {"Vzz_1e21_V_per_m2": 0.55, "asymmetry": 0.56, "Vzz_axis": "along b", "isotope": "121Sb", "quadrupole_coupling_size_MHz": 7.25, "highest_NQR_line_MHz": 2.06}}}, "structure": {"cell": {"a": 7.553, "b": 4.35, "c": 7.577, "beta": 109.39}, "sites": [["La", "1a", 0, 0, 0], ["La", "1e", 0.5, 0.5, 0], ["Sc", "1f", 0, 0.5, 0.5], ["Zr", "1g", 0.5, 0, 0.5], ["Sb", "2m", 0.2408, 0, 0.7206], ["Sb", "2n", 0.2599, 0.5, 0.279]], "relaxed_in": "r²SCAN+rVV10", "starting_structure": "a calculated one from the Alexandria database"}, "ground_state": {"method": "r²SCAN+rVV10", "program": "dft", "energy_above_hull_meV_per_atom": 34, "magnetic_order": "none"}, "notes_on_the_results": {"notes": ["At Sb1, a coarser mesh of k-points changes the gradient by 8%.", "At Sb2, a coarser mesh of k-points changes the gradient by 13%.", "By Löwdin's projections, Sb1's p orbital along the axis of Vzz holds 1.30 electrons, and the two across it 1.32 each on average; Sb2's p orbital along the axis of Vzz holds 1.29 electrons, and the two across it 1.29 each on average. These counts move charge from anions to cations, so they compare only between sites with like neighbours, and to about 0.03 electron. In our tests an imbalance of under 0.2 electron followed the gradient poorly.", "At La1, La2, Sc and Zr, a coarser mesh of k-points may change the gradient by up to a quarter, or by 0.04 × 10²¹ V/m² where it is small.", "Where the asymmetry is near 1, Vzz's sign and axis say little."]}, "run_times": {"this_property": ["r²SCAN+rVV10 single point with electric field gradients, 2 runs (8 atoms): 25 s (864 k-points) and 42 s (1,760 k-points) on 16 vCPUs (AMD EPYC).", "r²SCAN+rVV10 single point (8 atoms, 384 k-points): 19 s on 16 vCPUs (AMD EPYC).", "Together these used 23 vCPU-minutes."]}}